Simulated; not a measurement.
{"formula": "WC", "space_group": "P-6m2", "property": "dilute substitutional solute", "of": {"solute": "Ru"}, "method": {"name": "r²SCAN supercell, relaxed in a fixed cell and corrected for its strain", "program": "dft", "known_error": "In pure non-magnetic metals, plain r²SCAN missed 22 measured heats of solution by 0.13 eV on average and up to 0.5, 32 changes of volume by 0.6 Å³ and up to 3.8, with transition metals' the worst, and 18 bindings with a vacancy by 0.07 eV and up to 0.2, and all three heats at saturation were 0.3 to 0.7 eV too high; no compound was checked."}, "notes": ["One atom of Ru took the place of one of W or C in a supercell of 64 atoms that repeats every 9.6 Å, and the atoms were relaxed in the fixed cell. Each of two unlike sites was calculated.", "No site between the atoms was calculated. Each relaxation kept its starting symmetry, so a lower form with less would have been missed. Zero-point motion and the entropy of vibrations are left out.", "The values leave out spin–orbit coupling."], "structure": {"cell": {"a": 2.912, "c": 2.836}, "sites": [["W", "1a", 0, 0, 0], ["C", "1d", "1/3", "2/3", 0.5]], "relaxed_in": "r²SCAN", "starting_structure": "a measured one from the Crystallography Open Database"}, "values": {"replaces": "W", "heat_of_solution_from_its_element_eV": 0.83, "chemical_potential_of_the_replaced_atom_for_that_heat_from_its_element_eV": -0.35, "heat_of_solution_at_saturation_eV": 0.83, "change_of_volume_Å3_per_solute_atom": -1.7}, "ground_state": {"method": "r²SCAN", "program": "dft", "energy_above_hull_meV_per_atom": 0, "magnetic_order": "none"}, "notes_on_the_results": {"notes": ["Its heat of solution on W is 0.83 eV, counted from hcp Ru (space group P6_3/mmc). That is for the growth of the host that favours the solute most, with a chemical potential, counted from the element at 0 K, of −0.35 eV for W, in equilibrium with elemental C. It would be 8.31 eV on C, in the growth that favours each. None of the compounds of Ru that were calculated would form first in that growth, so the heat at saturation is the same. The higher that is, the less dissolves.", "Relaxing moves the nearest atoms: 6 C by under 0.01 Å on average. By the cell's stress and the host's bulk modulus, each atom of Ru would shrink the crystal by 1.7 Å³, or 16% of a mean atom's volume. The Ru has next to no moment."]}, "run_times": {"this_property": ["Choice of a supercell: 3 s on 16 vCPUs (AMD EPYC).", "r²SCAN single point, 3 runs (2 atoms, 6,912 k-points): 9 to 16 s each on 4 vCPUs (Intel Xeon), summing to 40 s.", "r²SCAN single point, 4 runs (64 atoms): from 48 s (3×3×3 k-mesh, spin-polarised) to 3.8 min (6×6×6 k-mesh, spin-polarised) on 16 vCPUs (AMD EPYC), summing to 7.6 min.", "r²SCAN relaxation in a fixed cell, 5 runs (64 atoms, 3×3×3 k-mesh): from 32 s (5 steps) to 62 s (spin-polarised, 4 steps) on 16 vCPUs (AMD EPYC), summing to 3.4 min.", "Together these used 3.0 vCPU-hours.", "Its runs, timed or not, include those on the perfect crystal, but not any shared ones behind its elements' energies and its competing phases."]}}